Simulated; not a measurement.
{"formula": "BaPbIn2I6", "space_group": "R3", "property": "electric field gradients and quadrupole couplings", "method": {"name": "r²SCAN+rVV10", "program": "dft", "known_error": "In our tests on 74 crystals, 83 quadrupole couplings of various elements lay typically 10% from the measured ones, and within 25% four times in five, though small ones can be far off."}, "notes": ["The gradients are for atoms at rest. Vzz is the tensor's principal value of largest size. A coupling is the size of eQVzz/h, for the isotope's tabulated quadrupole moment Q (Stone, IAEA, INDC(NDS)-0833, 2021). A site's number counts its element's sites in the structure's order.", "Spin–orbit coupling is left out, which can move the gradients at and beside Pb, In and I. In our tests it moved some heavy elements' by next to nothing, and Bi's in Bi₂Se₃ by over half.", "We haven't compared a gradient at Pb with measurement, so the known error doesn't cover it.", "The remaining notes are on the crystal's structure and ground state.", "Without spin–orbit coupling, the gap in r²SCAN+rVV10 of a halide of Tl or Pb is typically about 10% too narrow.", "With spin–orbit coupling a gap in r²SCAN+rVV10 is usually too narrow, so it needn't be nearer the real one than the gap without."], "caution": "Some of these results are doubtful; see the notes after them.", "values": {"sites": {"Ba": {"Vzz_1e21_V_per_m2": 3.5, "asymmetry": 0.0, "isotope": "137Ba", "quadrupole_coupling_size_MHz": 20.0, "highest_NQR_line_MHz": 10.0}, "Pb": {"Vzz_1e21_V_per_m2": 0.79, "asymmetry": 0.0}, "In1": {"Vzz_1e21_V_per_m2": 0.55, "asymmetry": 0.0, "isotope": "115In", "quadrupole_coupling_size_MHz": 10.3, "highest_NQR_line_MHz": 1.71}, "In2": {"Vzz_1e21_V_per_m2": 0.83, "asymmetry": 0.0, "isotope": "115In", "quadrupole_coupling_size_MHz": 15.5, "highest_NQR_line_MHz": 2.58}, "I1": {"Vzz_1e21_V_per_m2": 16.4, "asymmetry": 0.75, "Vzz_axis": "towards a neighbouring Pb", "isotope": "127I", "quadrupole_coupling_size_MHz": 273, "highest_NQR_line_MHz": 75.3}, "I2": {"Vzz_1e21_V_per_m2": -12.3, "asymmetry": 0.94, "Vzz_axis": "at 81° to its shortest bond (to Pb)", "isotope": "127I", "quadrupole_coupling_size_MHz": 205, "highest_NQR_line_MHz": 54.7}}}, "structure": {"cell": {"a": 8.671, "c": 21.777}, "sites": [["Ba", "3a", 0, 0, 0], ["Pb", "3a", 0, 0, 0.4931], ["In", "3a", 0, 0, 0.2898], ["In", "3a", 0, 0, 0.7973], ["I", "9b", 0.0439, 0.3416, 0.5663], ["I", "9b", 0.047, 0.6699, 0.0648]], "relaxed_in": "r²SCAN+rVV10", "starting_structure": "a calculated one from the Alexandria database"}, "ground_state": {"method": "r²SCAN+rVV10", "program": "dft", "energy_above_hull_meV_per_atom": 91, "magnetic_order": "none"}, "notes_on_the_results": {"notes": ["By Löwdin's projections, I1's p orbital along the axis of Vzz holds 1.68 electrons, and the two across it 1.81 each on average; I2's p orbital along the axis of Vzz holds 1.85 electrons, and the two across it 1.73 each on average. These counts move charge from anions to cations, so they compare only between sites with like neighbours, and to about 0.03 electron. In our tests an imbalance of under 0.2 electron followed the gradient poorly.", "Where the asymmetry is near 1, Vzz's sign and axis say little."]}, "run_times": {"this_property": ["r²SCAN+rVV10 single point with electric field gradients (10 atoms, 98 k-points): 44 s on 4 vCPUs (Intel Xeon).", "r²SCAN+rVV10 single point (10 atoms, 98 k-points): 67 s on 4 vCPUs (Intel Xeon).", "Together these used 7.4 vCPU-minutes."]}}